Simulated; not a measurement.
{"formula": "CaNi6In6", "space_group": "Immm", "property": "electric field gradients and quadrupole couplings", "method": {"name": "r²SCAN", "program": "our DFT code", "known_error": "In our tests on 74 crystals, none a known magnet or with a U, 83 quadrupole couplings lay typically 10% from the measured ones, but small ones can be far off, and in four salts with nearly degenerate d orbitals Fe's Mössbauer splittings were mostly 1.6 to 3 times too large."}, "notes": ["The gradients are for atoms at rest. Vzz is the tensor's principal value of largest size. A coupling is the size of eQVzz/h, for the isotope's tabulated quadrupole moment Q (Stone, IAEA, INDC(NDS)-0833, 2021). A site's number counts its element's sites in the structure's order.", "Spin–orbit coupling is left out, which can move the gradients at and beside In. In our tests it moved some heavy elements' by next to nothing, and Bi's in Bi₂Se₃ by over half.", "The gradients are those of the magnetic state, whose order, uneven filling of the orbitals or slight distortion can give a site a gradient or an asymmetry that the structure's symmetry forbids. Where it makes a site's atoms differ, the largest is given. An NQR line leaves out the hyperfine field of that order, which would split it."], "caution": "Some of these results are doubtful; see the notes after them.", "values": {"sites": {"Ca": {"Vzz_1e21_V_per_m2": -0.65, "asymmetry": 0.2, "isotope": "43Ca", "quadrupole_coupling_size_MHz": 0.645, "highest_NQR_line_MHz": 0.138}, "Ni1": {"Vzz_1e21_V_per_m2": -1.49, "asymmetry": 0.69, "isotope": "61Ni", "quadrupole_coupling_size_MHz": 5.84, "highest_NQR_line_MHz": 3.14}, "Ni2": {"Vzz_1e21_V_per_m2": -1.42, "asymmetry": 0.92, "isotope": "61Ni", "quadrupole_coupling_size_MHz": 5.55, "highest_NQR_line_MHz": 3.14}, "In1": {"Vzz_1e21_V_per_m2": 10.1, "asymmetry": 0.18, "Vzz_axis": "along b (along its bonds to Ca and In)", "isotope": "115In", "quadrupole_coupling_size_MHz": 189, "highest_NQR_line_MHz": 31.5}, "In2": {"Vzz_1e21_V_per_m2": -14.3, "asymmetry": 0.64, "Vzz_axis": "along b", "isotope": "115In", "quadrupole_coupling_size_MHz": 266, "highest_NQR_line_MHz": 42.9}, "In3": {"Vzz_1e21_V_per_m2": -15.7, "asymmetry": 0.57, "Vzz_axis": "along b", "isotope": "115In", "quadrupole_coupling_size_MHz": 293, "highest_NQR_line_MHz": 47.5}}}, "structure": {"cell": {"a": 5.261, "b": 8.885, "c": 9.122}, "sites": [["Ca", "2a", 0, 0, 0], ["Ni", "4h", 0, 0.2596, 0.5], ["Ni", "8k", 0.25, 0.25, 0.25], ["In", "4g", 0, 0.3286, 0], ["In", "4i", 0, 0, 0.3408], ["In", "4j", 0.5, 0, 0.1774]], "relaxed_in": "r²SCAN", "starting_structure": "a calculated one from the Alexandria database"}, "ground_state": {"method": "r²SCAN", "program": "our DFT code", "energy_above_hull_meV_per_atom": 45, "magnetic_order": "ferromagnetic", "kind_of_order_is_decided_in_this_method": false}, "notes_on_the_results": {"notes": ["By Löwdin's projections, In1's p orbital along the axis of Vzz holds 0.68 electrons, and the two across it 0.78 each on average; In2's p orbital along the axis of Vzz holds 0.93 electrons, and the two across it 0.69 each on average; In3's p orbital along the axis of Vzz holds 0.95 electrons, and the two across it 0.73 each on average. These counts move charge from anions to cations, so they compare only between sites with like neighbours, and to about 0.03 electron. In our tests such counts followed large changes of a gradient, but not always those of about 10%.", "The gradient at Ni1 and Ni2 is less sure than the known error says. In our repeats of gradients over 0.3 × 10²¹ V/m² that passed our other checks, our DFT code's and VASP's sizes differed by over a quarter at 17 of 48 sites of Ni and 12 of 44 of Ir, against 4% of all others.", "At Ca, Ni1 and Ni2, a coarser mesh of k-points may change the gradient by up to a quarter, or by 0.04 × 10²¹ V/m² where it is small.", "Where the asymmetry is near 1, Vzz's sign and axis say little.", "The remaining notes are on the crystal's structure and ground state.", "The magnetic order is undecided, since the lowest states are too close to rank with confidence. DFT often gives a metal weak moments that the real one lacks, so this one's may not be real."]}, "run_times": {"this_property": ["Our DFT code, r²SCAN single point with electric field gradients, 2 runs (13 atoms, spin-polarised): 81 s (500 k-points) and 2.2 min (1,008 k-points) on 16 vCPUs (AMD EPYC).", "Our DFT code, r²SCAN single point (13 atoms, 500 k-points, spin-polarised): 1.7 min on 16 vCPUs (AMD EPYC).", "Together these used 84 vCPU-minutes."]}}